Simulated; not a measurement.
{"formula": "SrCdBiI", "space_group": "R-3m", "property": "spin–orbit splittings at the band edges", "method": {"name": "r²SCAN with spin–orbit coupling", "program": "dft", "known_error": "In our tests on 11 semiconductors with no atom heavier than tellurium, r²SCAN's split-off energies were typically 5% under the measured ones (in Carrier and Wei, arXiv:cond-mat/0403409), while its gaps are usually too narrow, and its spin splittings have had only one test against measurement (Sakano et al., arXiv:1205.3005)."}, "notes": ["The bands, and so the gap, were made self-consistent with spin–orbit coupling, with no atom moved.", "The remaining notes are on the crystal's structure and ground state.", "Without spin–orbit coupling, the gap in r²SCAN+rVV10 of a compound of Pb, Bi or Po can be far wider than the real one, as it is in PbTe and Bi₂Te₃.", "With spin–orbit coupling a gap in r²SCAN+rVV10 is usually too narrow, so it needn't be nearer the real one than the gap without."], "values": {"r²SCAN_gap_without_the_coupling_eV": 0.2, "r²SCAN_gap_with_the_coupling_eV": 0.0}, "structure": {"cell": {"a": 4.809, "c": 44.414}, "sites": [["Sr", "6c", 0, 0, 0.09], ["Cd", "6c", 0, 0, 0.3107], ["Bi", "6c", 0, 0, 0.3788], ["I", "6c", 0, 0, 0.2038]], "relaxed_in": "r²SCAN+rVV10", "starting_structure": "a calculated one from the Alexandria database"}, "ground_state": {"method": "r²SCAN+rVV10", "program": "dft", "energy_above_hull_meV_per_atom": 13, "magnetic_order": "none"}, "notes_on_the_results": {"notes": ["With the coupling any gap is under 0.05 eV in this functional, so there are no band edges to tell of."]}, "run_times": {"this_property": ["r²SCAN single point, 2 runs (8 atoms): 12 s (49 k-points) and 17 s (128 k-points) on 4 vCPUs (Intel Xeon).", "r²SCAN single point with band energies, 2 runs (8 atoms, 100 k-points): 18 s (bands at 14 k-points) and 43 s (bands at 59 k-points) on 4 vCPUs (Intel Xeon).", "r²SCAN+SOC single point with band energies (8 atoms, 64 k-points, with a search for the band edges over many further k-points): 70 s on 16 vCPUs (Intel Xeon).", "Together these used 25 vCPU-minutes."]}}